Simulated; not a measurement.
{"formula": "MnGa4", "space_group": "Im-3m", "property": "dilute substitutional solute", "of": {"solute": "Cr"}, "method": {"name": "r²SCAN supercell, relaxed in a fixed cell and corrected for its strain", "program": "dft", "known_error": "In pure non-magnetic metals, plain r²SCAN missed 22 measured heats of solution by 0.13 eV on average and up to 0.5, 32 changes of volume by 0.6 Å³ and up to 3.8, with transition metals' the worst, and 18 bindings with a vacancy by 0.07 eV and up to 0.2, and all three heats at saturation were 0.3 to 0.7 eV too high; no compound was checked; no magnet was checked in this functional."}, "notes": ["One atom of Cr took the place of one of Mn or Ga in an antiferromagnetic supercell of 60 atoms that repeats every 9.6 Å, and the atoms were relaxed in the fixed cell. Each of two unlike sites was calculated.", "The remaining notes are on the crystal's structure and ground state.", "r²SCAN can give a metal moments that are too large, or that the real one lacks, and can choose the wrong order."], "structure": {"cell": {"a": 5.569}, "sites": [["Mn", "2a", 0, 0, 0], ["Ga", "8c", 0.25, 0.25, 0.25]], "relaxed_in": "r²SCAN", "starting_structure": "a calculated one from the Materials Project"}, "values": {"replaces": "Mn", "heat_of_solution_from_its_element_eV": -0.5, "chemical_potential_of_the_replaced_atom_for_that_heat_from_its_element_eV": -0.7, "heat_of_solution_at_saturation_eV": 0.02, "change_of_volume_Å3_per_solute_atom": 2.0, "solute_moment_μB": 1.4}, "ground_state": {"method": "r²SCAN", "program": "dft", "energy_above_hull_meV_per_atom": 0, "magnetic_order": "antiferromagnetic"}, "notes_on_the_results": {"notes": ["Its heat of solution on Mn is −0.50 eV, counted from antiferromagnetic bcc Cr (space group Im-3m), so dissolving it gives off heat. That is for the growth of the host that favours the solute most, with a chemical potential, counted from the element at 0 K, of −0.70 eV for Mn, in equilibrium with elemental Ga. The heat would be 1.50 eV on Ga, in the growth that favours each. So those differences needn't be site preferences. The Cr prefers the site of Mn to that of Ga by 2.08 eV where the host is grown poorest in Mn, and the site of Mn to that of Ga by 1.70 eV where it is poorest in Ga. At saturation the heat on Mn is 0.02 eV, with chemical potentials, counted from the elements at 0 K, of −0.22 eV for Cr and −0.39 eV for Mn, in equilibrium with solid CrGa₄ from the Materials Project. With little or no cost even then, it may dissolve far beyond the dilute limit, or form a compound that isn't listed. r²SCAN puts the magnetic metal Cr too low in energy beside many of its compounds, so a heat that is counted from it may be some tenths of an eV too high, above all where the solute loses its moment.", "With the Cr on Mn, relaxing moves the nearest atoms: 8 Ga by under 0.01 Å. The Cr stays on the site, and as nearest neighbours has 8 Ga at 2.42 Å. By the cell's stress and the host's bulk modulus, each atom of Cr would swell the crystal by 2.0 Å³, or 12% of a mean atom's volume. The Cr has a moment of 1.35 μB. A real solute's may fluctuate or be screened, which this calculation can't show, and its size and heat depend on it. The cell has a net moment of 0.42 μB, against the solute's.", "On Ga the Cr would change the volume by +4.2 Å³, has a moment of 3.45 μB, and has 2 Mn at 2.45 to 2.56 Å and 6 Ga at 2.74 Å.", "No site between the atoms was calculated. Each cell was relaxed again after the Cr had been pushed 0.3 Å off its place, so that no symmetry could hold it. That gained no more than 0.02 eV. A lower form may still have been missed. Zero-point motion and the entropy of vibrations are left out."]}, "run_times": {"this_property": ["Choice of a supercell: 3 s on 16 vCPUs (AMD EPYC).", "r²SCAN single point (10 atoms, 864 k-points, spin-polarised): 11 min on 4 vCPUs (Intel Xeon Platinum 8124M).", "r²SCAN single point, 8 runs (spin-polarised): from 42 s (60 atoms, 18 k-points) to 12 min (60 atoms, 144 k-points) on 16 vCPUs (AMD EPYC), summing to 25 min.", "r²SCAN relaxation in a fixed cell, 7 runs (60 atoms, 18 k-points, spin-polarised): from 52 s (3 steps) to 8.9 min (7 steps) on 16 vCPUs (AMD EPYC), summing to 22 min.", "Together these used 13 vCPU-hours.", "Its runs, timed or not, include those on the perfect crystal, but not any shared ones behind its elements' energies and its competing phases."]}}